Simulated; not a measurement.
{"formula": "Pr2Ni7", "space_group": "R-3m", "property": "Bader charges", "method": {"name": "r²SCAN, with Bader's analysis of the density", "program": "our DFT code", "known_error": "In our tests on ten compounds of lanthanides with 4f in the core, our DFT code's charge on the lanthanide was 0.03 to 0.08 e higher than VASP's, and no other element's differed by more."}, "notes": ["Sites are numbered by element in the order of the structure's list, and are given only where an element's atoms differ by 0.05 e or more.", "A Bader charge is not an oxidation state: in a salt it's usually smaller, and in an alloy it also counts how the atoms share the space.", "Our own script averages the atoms' charges, and gives any maximum of the density on a bond between two like atoms of a non-metal or metalloid to those atoms.", "Electrons between the atoms, as in an electride, count as an atom's unless the density has a maximum there.", "The remaining notes are on the crystal's structure and ground state.", "Pr is calculated as trivalent, with its 4f electrons held in the core, so their moment and levels are left out. Its PAW file is pslibrary's, regenerated with an added f projector that was set by agreement with VASP.", "r²SCAN can give a metal moments that are too large, or that the real one lacks, and can choose the wrong order."], "caution": "The crystal's structure or ground state is in some doubt; see the notes after the results.", "structure": {"cell": {"a": 4.992, "c": 36.507}, "sites": [["Pr", "6c", 0, 0, 0.3533], ["Pr", "6c", 0, 0, 0.4495], ["Ni", "3a", 0, 0, 0], ["Ni", "6c", 0, 0, 0.1128], ["Ni", "6c", 0, 0, 0.2211], ["Ni", "9d", 0.5, 0, 0.5], ["Ni", "18h", 0.1659, 0.8341, 0.9412]], "relaxed_in": "r²SCAN", "starting_structure": "a calculated one from the Materials Project"}, "values": {"mean_charges_e": {"Pr": 1.37, "Ni": -0.39}, "charges_of_unlike_sites_e": {"Pr1": 1.25, "Pr2": 1.49, "Ni1": -0.58, "Ni2": -0.29, "Ni3": -0.3, "Ni4": -0.33, "Ni5": -0.46}, "mean_basin_volumes_Å3": {"Pr": 18.4, "Ni": 13.5}}, "ground_state": {"method": "r²SCAN", "program": "our DFT code", "energy_above_hull_meV_per_atom": 0, "magnetic_order_without_4f_moments": "ferromagnetic", "kind_of_order_is_decided_in_this_method": false}, "notes_on_the_results": {"notes": ["The remaining notes are on the crystal's structure and ground state.", "The magnetic order is undecided, since the lowest states are too close to rank with confidence."]}, "run_times": {"this_property": ["Our DFT code, r²SCAN single point with Bader charges (18 atoms, 400 k-points, spin-polarised): 86 s on 16 vCPUs (AMD EPYC)."]}}